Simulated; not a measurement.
{"formula": "Zr2Fe2Si2C", "space_group": "C2/m", "property": "magnetic moments under pressure", "method": {"name": "r²SCAN, from cells of slightly less and more volume with the shape and atoms relaxed, at 0 K", "program": "dft", "known_error": "In our tests of r²SCAN on three strongly magnetic metals, the net moment's fall with pressure was within 12% of the measured one in two of them, but three times too small in YFe₂, and in 29 crystals whose d ln m/d ln V was 1 or more, another meta-GGA found no magnetic order in half, and typically differed by a factor of two in the rest."}, "notes": ["The remaining notes are on the crystal's structure and ground state.", "r²SCAN puts the magnetic metals Cr, Fe and Co too low in energy beside many of their compounds, so one that has been made can seem unstable, most of all where that element is among its competing phases.", "r²SCAN can give a metal moments that are too large, or that the real one lacks, and can choose the wrong order."], "structure": {"cell": {"a": 10.161, "b": 3.595, "c": 6.533, "beta": 124.84}, "sites": [["Zr", "4i", 0.4335, 0, 0.7081], ["Fe", "4i", 0.2075, 0, 0.0898], ["Si", "4i", 0.1394, 0, 0.6674], ["C", "2a", 0, 0, 0]], "relaxed_in": "r²SCAN", "starting_structure": "a calculated one, made by putting other elements into a structure from the Materials Project or the Crystallography Open Database and relaxing it with the learned potential PET-OMat"}, "values": {"log_moment_slope_with_log_volume": 1.27, "hydrostatic_bulk_modulus_GPa": 166}, "ground_state": {"method": "r²SCAN", "program": "dft", "energy_above_hull_meV_per_atom": 52, "magnetic_order": "antiferromagnetic"}, "notes_on_the_results": {"notes": ["With 2% less and more volume (steps of 0.02 in ln V), and the shape and atoms relaxed, in the same magnetic order, the pressure changes by +3.47 and −3.19 GPa, which is a bulk modulus of 166 GPa. Each 1% of volume changes a by 0.34%, b by 0.25% and c by 0.39%, and the angles too.", "The integral of the spin density's size, which is 0.76 μB per atom, changes by −2.60% when squeezed and by +2.48% when stretched, so d ln m/d ln V is 1.27."]}, "run_times": {"this_property": ["r²SCAN relaxation in a fixed cell, 7 runs (14 atoms, 480 k-points, spin-polarised): from 14 s (2 steps) to 2.0 min (4 steps) on 16 vCPUs, summing to 6.5 min."]}}